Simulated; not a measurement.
{"formula": "AlVWO6", "space_group": "P-31c", "property": "magnetic ordering temperature, exchange couplings and magnons", "method": {"name": "r²SCAN+U (U = 1 eV on V and 3 eV on W) fit to collinear orders' energies, with a classical Monte Carlo", "program": "The DFT code and UppASD 6.0.2", "known_error": "On oxides and fluorides with a U it was mostly too low, and came within a quarter of the measured ordering temperature for 7 of 9 in our first test but only 1 of 11 in a second, where it gave 0.1 to 2 times the measured one, and it was far too high for a ferromagnetic iodide."}, "notes": ["These values belong to the calculated collinear order, which may well not be the real one, and another order would have others.", "The couplings are from the energies of collinear orders, with the relaxed crystal held. 11 runs were made, in cells of up to 36 atoms. The k-meshes have 24 to 75 points.", "The magnons are from linear spin-wave theory without anisotropy.", "The Curie–Weiss temperature is much rougher than an ordering temperature, and can have the wrong sign where couplings compete.", "A coupling's neighbours are the number of such pairs that an atom of its first site has, on average.", "With the same couplings, quantum spins S would have mean-field and Curie–Weiss temperatures (S + 1)/S times as large as these classical ones.", "With a U the couplings and magnons may still be too strong. Classical spins order too low, which can hide that in the temperature.", "The values leave out spin–orbit coupling.", "The remaining notes are on the crystal's structure and ground state.", "In our tests on oxides, the gap in r²SCAN with a U missed measured ones by 0.5 eV on average, and was about as often too wide as too narrow.", "r²SCAN+U can choose the wrong magnetic order, or give one to a crystal that really has none."], "values": {"neel_temperature_K": 2.8, "mean_field_temperature_K": 10, "curie_weiss_temperature_K": -5.4, "model_keeps_the_order": true, "magnon_bandwidth_meV": 2.9, "fastest_magnon_speed_km_per_s": 1.3, "slowest_magnon_speed_km_per_s": 0.25, "mean_spins_with_what_they_induce_μB": {"V": 2.0}, "chief_couplings": [{"pair": "V–V", "distance_Å": 4.38, "neighbours": 2, "spins": "opposed", "J_meV": -1.26}, {"pair": "V–V", "distance_Å": 4.91, "neighbours": 6, "spins": "parallel", "J_meV": 0.1}, {"pair": "V–V", "distance_Å": 6.58, "neighbours": 6, "spins": "opposed", "J_meV": 0.09}]}, "structure": {"cell": {"a": 4.907, "c": 8.76}, "sites": [["Al", "2c", "1/3", "2/3", 0.25], ["V", "2b", 0, 0, 0], ["W", "2d", "2/3", "1/3", 0.25], ["O", "12i", 0.0028, 0.3464, 0.1327]], "relaxed_in": "r²SCAN+U (U = 1 eV on V and 3 eV on W)", "starting_structure": "a calculated one from the Alexandria database"}, "ground_state": {"method": "r²SCAN+U", "program": "dft", "energy_above_hull_meV_per_atom": 84, "magnetic_order": "antiferromagnetic"}, "notes_on_the_results": {"notes": ["They are fitted to E = −Σ J e·e over pairs of unit vectors, so a positive J favours parallel spins. There are 4 couplings, out to 8.8 Å, which take in those of longer bonds. Of the couplings, 1 is too small to tell from none, and taken as none. The fit has no separate term for 2 bonds within that reach, the shortest at 6.58 Å, so their couplings are either missing or taken in by others. The fit misses the energies by 0.01 meV per spin, where those energies span 2.8 meV per spin.", "All of one atom's couplings add up to: V +2.64 meV. In such a sum each counts as positive where it favours this order. In the model, parallel spins lie 2.0 meV per spin above this order, with the structure held.", "In the model this order is stable against every small turn, so no spiral, canting or other order lies lower."]}, "run_times": {"this_property": ["r²SCAN+U single point, 2 runs (18 atoms, 75 k-points, spin-polarised): 13 s each on 4 vCPUs (AMD EPYC).", "r²SCAN+U single point, 9 runs (36 atoms, spin-polarised): from 13 s (48 k-points) to 25 s (24 k-points) on 16 vCPUs (AMD EPYC), summing to 2.5 min.", "UppASD, classical Heisenberg Monte Carlo temperature scan with the model's ground state and spin waves (2 spins and 14 couplings per cell, supercells of some thousands of spins): 25 s on 16 vCPUs (AMD EPYC).", "Together these used 48 vCPU-minutes."]}}